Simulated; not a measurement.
{"formula": "Mg5AgAu3", "space_group": "P6_3/mcm", "property": "Mössbauer parameters", "of": {"nucleus": "197Au"}, "method": {"name": "r²SCAN", "program": "dft", "known_error": "In our tests on ten salts, and no alloy, its splittings missed the measured ones by 0.4 mm/s on average, and by as much where they were small."}, "notes": ["The parameters are for atoms at rest. They are calculated with harder PAW data than usual. Velocities are for the γ ray of 77.3 keV.", "Spin–orbit coupling is left out, which can move the gradients at and beside Au. In our tests it moved some heavy elements' by next to nothing, and Bi's in Bi₂Se₃ by over half.", "The line was fitted to shifts from −1.47 to +2.45 mm/s, so one outside that range may be further off."], "caution": "Some of these results are doubtful; see the notes after them.", "structure": {"cell": {"a": 8.105, "c": 5.755}, "sites": [["Mg", "4d", "1/3", "2/3", 0], ["Mg", "6g", 0.3032, 0, 0.25], ["Ag", "2b", 0, 0, 0], ["Au", "6g", 0.6358, 0, 0.25]], "relaxed_in": "r²SCAN", "starting_structure": "a calculated one from the Alexandria database"}, "values": {"sites": {"Au": {"isomer_shift_mm_per_s": null, "quadrupole_splitting_mm_per_s": null}}}, "ground_state": {"method": "r²SCAN", "program": "dft", "energy_above_hull_meV_per_atom": 18, "magnetic_order": "none"}, "notes_on_the_results": {"notes": ["At Au the isomer shift comes out as +5.45 mm/s.", "At Au the quadrupole splitting comes out as 0.82 mm/s in size. That isn't given as a value, since a coarser mesh of k-points changes it by 0.20 mm/s.", "The isomer shift is against a source in Pt, from the density at the nucleus by a straight line that is fitted to the measured shifts of 12 sites. It misses those by nearly a fifth of their range, so the shift isn't given as a value."]}, "run_times": {"this_property": ["r²SCAN single point with electric field gradients (18 atoms, 704 k-points, 800 eV cutoff): 38 s on 16 vCPUs (AMD EPYC).", "r²SCAN single point with electric field gradients (18 atoms, 324 k-points, 800 eV cutoff): 62 s on 4 vCPUs (AMD EPYC).", "Together these used 14 vCPU-minutes."]}}